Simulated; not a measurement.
{"formula": "Sm(SO4)(OH)", "space_group": "P2_1/c", "property": "electric field gradients and quadrupole couplings", "method": {"name": "r²SCAN", "program": "our DFT code", "known_error": "In our tests on 74 crystals, 83 quadrupole couplings of various elements lay typically 10% from the measured ones, and within 25% four times in five, though small ones can be far off."}, "notes": ["The gradients are for atoms at rest. Vzz is the tensor's principal value of largest size. A coupling is the size of eQVzz/h, for the isotope's tabulated quadrupole moment Q (Stone, IAEA, INDC(NDS)-0833, 2021). A site's number counts its element's sites in the structure's order.", "Our tests had no ²H. Where water or a CH₃, NH₃ or NH₄ group turns, a measured coupling is an average, and can be far smaller.", "Any hyperfine field from the 4f moments of Sm is left out.", "The remaining notes are on the crystal's structure and ground state.", "Sm is calculated as trivalent, with its 4f electrons held in the core, so their moment and levels are left out. Its PAW file is pslibrary's, regenerated with an added f projector that was set by agreement with VASP.", "Sm's empty 4f level may really lie below the conduction band, and narrow the gap.", "The gap in r²SCAN is usually too narrow, unless a real 4f level lies inside it."], "values": {"sites": {"Sm": {"Vzz_1e21_V_per_m2": null}, "H": {"Vzz_1e21_V_per_m2": 4.06, "asymmetry": 0.02, "isotope": "2H", "quadrupole_coupling_size_MHz": 0.281, "highest_NQR_line_MHz": 0.212}, "S": {"Vzz_1e21_V_per_m2": 1.67, "asymmetry": 0.5, "isotope": "33S", "quadrupole_coupling_size_MHz": 2.8, "highest_NQR_line_MHz": 1.46}, "O1": {"Vzz_1e21_V_per_m2": 13.7, "asymmetry": 0.31, "Vzz_axis": "towards a neighbouring S", "isotope": "17O", "quadrupole_coupling_size_MHz": 8.48, "highest_NQR_line_MHz": 2.5}, "O2": {"Vzz_1e21_V_per_m2": 13.6, "asymmetry": 0.03, "Vzz_axis": "towards a neighbouring S", "isotope": "17O", "quadrupole_coupling_size_MHz": 8.41, "highest_NQR_line_MHz": 2.52}, "O3": {"Vzz_1e21_V_per_m2": 11.3, "asymmetry": 0.19, "Vzz_axis": "towards a neighbouring H", "isotope": "17O", "quadrupole_coupling_size_MHz": 7.01, "highest_NQR_line_MHz": 2.09}, "O4": {"Vzz_1e21_V_per_m2": 13.1, "asymmetry": 0.07, "Vzz_axis": "towards a neighbouring S", "isotope": "17O", "quadrupole_coupling_size_MHz": 8.12, "highest_NQR_line_MHz": 2.43}, "O5": {"Vzz_1e21_V_per_m2": 13.6, "asymmetry": 0.19, "Vzz_axis": "towards a neighbouring S", "isotope": "17O", "quadrupole_coupling_size_MHz": 8.41, "highest_NQR_line_MHz": 2.5}}}, "structure": {"cell": {"a": 4.442, "b": 12.347, "c": 6.966, "beta": 111.25}, "sites": [["Sm", "4e", 0.165, 0.0629, 0.302], ["H", "4e", 0.2113, 0.6542, 0.9774], ["S", "4e", 0.4087, 0.1466, 0.8891], ["O", "4e", 0.1978, 0.0686, 0.9498], ["O", "4e", 0.2318, 0.2483, 0.8228], ["O", "4e", 0.2357, 0.5837, 0.0429], ["O", "4e", 0.295, 0.6655, 0.4344], ["O", "4e", 0.4757, 0.0978, 0.7152]], "relaxed_in": "r²SCAN", "starting_structure": "a measured one from the Crystallography Open Database"}, "ground_state": {"method": "r²SCAN", "program": "our DFT code", "energy_above_hull_meV_per_atom": 0, "magnetic_order_without_4f_moments": "none"}, "notes_on_the_results": {"notes": ["In 10²¹ V/m², Vzz comes out as +8.44 (asymmetry 0.79) at Sm. That isn't given as a value, since the 4f electrons are frozen as a round shell, which leaves out their own gradient.", "By Löwdin's projections, O1's p orbital along the axis of Vzz holds 1.44 electrons, and the two across it 1.79 each on average; O2's p orbital along the axis of Vzz holds 1.44 electrons, and the two across it 1.79 each on average; O5's p orbital along the axis of Vzz holds 1.44 electrons, and the two across it 1.78 each on average. These counts move charge from anions to cations, so they compare only between sites with like neighbours, and to about 0.03 electron. In our tests such counts followed large changes of a gradient, but not always those of about 10%."]}, "run_times": {"this_property": ["Our DFT code, r²SCAN single point with electric field gradients (32 atoms, 108 k-points): 11 s on 16 vCPUs (AMD EPYC).", "Our DFT code, r²SCAN single point (32 atoms, 108 k-points): 18 s on 16 vCPUs (AMD EPYC).", "Together these used 7.7 vCPU-minutes."]}}